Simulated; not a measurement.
{"formula": "Rb2EuMgBi2", "space_group": "P-4m2", "property": "band gap", "method": {"name": "HSE06, without phonons or spin–orbit coupling", "program": "our DFT code", "known_error": "In our tests on three rock-salt chalcogenides of divalent europium, HSE06's gap was 1 to 1.5 eV narrower than the measured one, and we have no test on its other compounds."}, "notes": ["Whether the gap is direct is judged in the zone of the magnetic cell, which is twice as large as the crystal's primitive cell and folds its bands.", "With divalent europium this gap depends on the code: VASP's is usually about 0.3 eV narrower than our DFT code's.", "Spin–orbit coupling, which is left out, may narrow or close this gap.", "In our tests on 266 insulators with bismuth, it took 0.45 eV off the gap in the median, and up to 1.7.", "HSE06 with spin–orbit coupling isn't set up here for magnets.", "The remaining notes are on the crystal's structure and ground state.", "r²SCAN can make the volume of a compound of divalent Eu 5% too small.", "r²SCAN puts europium's filled 4f states too high, so the real gap may be much wider than r²SCAN's.", "r²SCAN+rVV10 can choose the wrong magnetic order, or give one to a crystal that really has none."], "values": {"band_gap_eV": 1.0, "gap_type": "indirect", "least_direct_gap_eV": 1.1, "band_gap_with_spin_orbit_eV": null}, "structure": {"cell": {"a": 5.234, "c": 8.719}, "sites": [["Rb", "2g", 0, 0.5, 0.3576], ["Eu", "1a", 0, 0, 0], ["Mg", "1b", 0.5, 0.5, 0], ["Bi", "2g", 0, 0.5, 0.7936]], "relaxed_in": "r²SCAN+rVV10", "starting_structure": "a calculated one from the Open Quantum Materials Database"}, "ground_state": {"method": "r²SCAN+rVV10", "program": "our DFT code", "energy_above_hull_meV_per_atom": 6, "band_gap_eV": 0.17, "band_gap_with_spin_orbit_eV": 0.0, "magnetic_order": "antiferromagnetic"}, "run_times": {"this_property": ["Our DFT code, HSE06 single point with band energies (12 atoms, 16 k-points, bands at 2 k-points, spin-polarised): 78 s on 16 vCPUs (Intel Xeon).", "Our DFT code, PBEsol+U single point (12 atoms, 9 k-points, spin-polarised): 17 s on 4 vCPUs (Intel Xeon).", "Our DFT code, HSE06 single point (12 atoms, 16 k-points, spin-polarised): 52 s on 16 vCPUs (Intel Xeon).", "Together these used 36 vCPU-minutes."]}}